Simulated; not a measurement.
{"formula": "Ba8PtP2", "space_group": "C2/m", "property": "orbital make-up of the electronic states", "method": {"name": "r²SCAN, with Löwdin's projections of the states", "program": "our DFT code", "known_error": "In our tests on 61 crystals, our DFT code and VASP agreed within 0.05 eV on a centre and 1 point on a share nine times in ten, but another choice of orbitals often changes a share by 10 to 60% of itself, and typically moves a centre by 0.1 eV, or by 0.3 for an early metal's d and 0.7 for a metal's p."}, "notes": ["Our DFT code projects the states on free atoms' orbitals, made orthogonal by Löwdin's method, and our own script averages over energy, so counts and shares are approximate.", "Densities of states are of both spins, and are converged to about 5%, except beside narrow peaks and in dips. Those at the Fermi level are averaged over about 0.1 eV, so beside a steep edge they take in its tail.", "The rest of the states lies in shells that aren't named, such as most elements' outer s, or in no orbital, as between the atoms. Most metals' empty p shells aren't projected on, so their neighbours' counts and shares take in part of that weight.", "The empty d shell of Ba is projected on for the shares, and not for the counts.", "The d shell of Ba is wide enough to take in part of the neighbours' states, so its weight at the Fermi level can be too high.", "These states are calculated without spin–orbit coupling, which would split Pt 5d.", "The remaining notes are on the crystal's structure and ground state.", "r²SCAN can give a metal moments that are too large, or that the real one lacks, and can choose the wrong order."], "caution": "The crystal's structure or ground state is in some doubt; see the notes after the results.", "values": {"states_at_the_fermi_level_per_eV_per_atom": 0.47, "mean_states_per_eV_per_atom_in_ranges_from_the_fermi_level": {"−1.5 to 0 eV": 0.48, "−0.3 to 0 eV": 0.71, "0 to 0.3 eV": 0.56, "0 to 1.5 eV": 1.16}, "shares_at_the_fermi_level_percent": {"Ba 5d": 72, "P 3p": 6, "Pt 5d": 1, "the rest": 22}, "states_at_the_fermi_level_per_eV_per_atom_of_its_element": {"Ba 5d": 0.46, "Pt 5d": 0.03, "P 3p": 0.16}, "filled_shells": null}, "structure": {"cell": {"a": 13.662, "b": 9.96, "c": 8.025, "beta": 108.08}, "sites": [["Ba", "4i", 0.143, 0, 0.7554], ["Ba", "4i", 0.4351, 0, 0.2624], ["Ba", "8j", 0.1471, 0.2069, 0.2574], ["Pt", "2a", 0, 0, 0], ["P", "4i", 0.3075, 0, 0.534]], "relaxed_in": "r²SCAN", "starting_structure": "a calculated one from the Alexandria database"}, "ground_state": {"method": "r²SCAN", "program": "our DFT code", "energy_above_hull_meV_per_atom": 69, "magnetic_order": "ferromagnetic"}, "notes_on_the_results": {"notes": ["Within 1.5 eV of the Fermi level the density of states, per eV and atom and averaged over about 0.1 eV, is highest (1.59) at +0.80 eV. Within 1.5 eV of the Fermi level it is lowest (0.075) at the lower end of that range.", "A run for this analysis departs from the ground state's: a moment differs by 0.41 μB. So one of the two isn't converged, or they are in different states. For that reason its figures, which follow, don't count as the crystal's values. Filled states per atom, of the shells that this analysis covers, with their centre, and in brackets their mean energies around the 10% and the 90% mark: Ba 5p, 6.0 electrons at −14.50 eV (−14.84 to −14.23); Pt 5d, 9.5 electrons at −3.05 eV (−3.16 to −2.84); P 3p, 5.0 electrons at −2.13 eV (−2.75 to −1.46). Energies are from the Fermi level, and states are counted down to −12 eV, or −17 for Ba 5p and P 3p. A shell may have gaps between its marks, and a little weight in a distant band can pull either one far out.", "The remaining notes are on the crystal's structure and ground state.", "A distortion to a lower symmetry shifts atoms by up to 0.05 Å, which is averaged out in the structure that is given."]}, "run_times": {"this_property": ["Our DFT code, r²SCAN single point with density of states, 5 runs (11 atoms, 9×9×9 k-mesh for the density of states, spin-polarised): from 5.0 min to 19 min (both of those: 5×5×5 k-mesh) on 16 vCPUs, summing to 57 min.", "Of these, the runs added for the analysis of the Fermi level (methods run: r²SCAN) used 5.0 vCPU-hours.", "Of these, the runs added for the analysis of the shells (methods run: r²SCAN) used 10 vCPU-hours.", "A calculation may also rest on runs that weren't added for it."]}}